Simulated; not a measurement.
{"formula": "BaSn5", "space_group": "P6/mmm", "property": "relaxed structure and ground state", "method": {"name": "HSEsol", "program": "dft", "in_general": "The crystal is relaxed with density functional theory in a plane-wave PAW code, using HSEsol, a hybrid of PBEsol with a quarter of exact exchange at short range, with spin. DFT starts from a learned potential's guess (PET-MAD or PET-OMat) where that lies near the starting structure, and from the starting structure too where the guess goes far. A few collinear magnetic orders are tried wherever a moment survives, and the relaxation keeps the starting symmetry unless such an order lowers it. All this is at 0 K, for perfectly ordered crystals, without zero-point energy, spin–orbit coupling, a Hubbard U or long-range dispersion forces. Here r²SCAN relaxes each crystal first and searches its magnetic orders. HSEsol then relaxes it again on a coarser k-mesh, and its energy is corrected to the usual mesh by the change that r²SCAN shows between the two. In HSE06, where we tested it, that leaves an error of about 2 meV per atom in an insulator, and up to 20 in a metal. Where both functionals give a crystal no moments and a gap of over 0.15 eV, and r²SCAN shows that the coarser mesh displaces its structure, that is corrected in the same way.", "caveats": ["HSEsol keeps HSE06's screening length, which HSE06's authors chose partly by its agreement with 13 solids' measured band gaps."]}, "notes": ["HSEsol began from r²SCAN's result, and ran on a coarser k-mesh. Its energy is corrected to the usual mesh by the change that r²SCAN shows between the two, which in a metal leaves it uncertain by 5 to 20 meV per atom."], "values": {"volume_Å3_per_atom": 28.7, "density_g_per_cm3": 7.05, "formation_energy_eV_per_atom": -0.314, "band_gap_eV": 0.0, "magnetic_order": "none"}, "structure": {"cell": {"a": 5.282, "c": 7.127}, "sites": [["Ba", "1a", 0, 0, 0], ["Sn", "1b", 0, 0, 0.5], ["Sn", "4h", "1/3", "2/3", 0.2913]], "relaxed_in": "HSEsol", "starting_structure": "a calculated one from the Materials Project", "before_relaxation": {"space_group": "P6/mmm", "cell": {"a": 5.387, "c": 7.313}, "sites": [["Ba", "1a", 0, 0, 0], ["Sn", "1b", 0, 0, 0.5], ["Sn", "4h", "1/3", "2/3", 0.296]]}}, "notes_on_the_results": {"notes": ["Relaxed BaSn₅: space group P6/mmm, 6 atoms in the primitive cell, 28.70 Å³ per atom, 7.05 g/cm³", "Neighbours: Ba has 14 Sn (2 at 3.56 and 12 at 3.69 Å). Sn1 has 12 Sn at 3.39 Å and 2 Ba at 3.56 Å. Sn2 has 7 Sn (1 at 2.97, 3 at 3.05 and 3 at 3.39 Å) and 3 Ba at 3.69 Å.", "Formation energy: −0.314 eV per atom, from bcc Ba (space group Im-3m) and grey Sn (space group Fd-3m).", "Magnetism: no moments.", "r²SCAN had relaxed the crystal to 30.39 Å³ per atom.", "Band gap (HSEsol): none, so it is a metal."]}, "run_times": {"this_calculation": ["r²SCAN single point, 6 runs (6 atoms): from 6 s (245 k-points, light settings) to 14 s (700 k-points) on 4 vCPUs, summing to 54 s.", "r²SCAN relaxation (6 atoms, 245 k-points, 5 steps): 9 s on 4 vCPUs (AMD EPYC).", "r²SCAN relaxation (6 atoms, 567 k-points, 5 steps): 6 s on 16 vCPUs (AMD EPYC).", "HSEsol relaxation (6 atoms, 100 k-points, 4 steps): 67 s on 16 vCPUs (AMD EPYC).", "Together these used 24 vCPU-minutes."]}}